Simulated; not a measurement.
{"formula": "SrFe3(PO4)3", "space_group": "Imma", "property": "relaxed structure and formation energy", "method": {"name": "r²SCAN+U (U = 2.5 eV on Fe)", "program": "dft", "known_error": "On oxides and halides with a U in our tests, it missed measured formation enthalpies by 0.03 eV per atom and volumes by 1% on average. Its competing phases and elements may have used any of our builds. Put on one zero, their energies agreed within 0.13 meV per atom in nine of ten, but about one magnetic run in fifty ended in another state."}, "notes": ["A learned potential took the relaxation's first steps, and DFT finished it. No distortion of lower symmetry was looked for, except any that an order of spins or orbitals brings, so the crystal may be unstable against one.", "The hull is built from a list of measured and predicted phases of these elements, in the same method. Most of those were relaxed by a learned potential and then loosely by DFT, which in a few left the potential's cell as it was.", "The energies of the metals with a U, and of O₂, F₂ and Cl₂, each have a shift that is fitted to measured formation enthalpies.", "A label such as Fe1 counts that element's sites, in the structure's order.", "The formation energy is relative to fcc Sr (ferromagnetic in r²SCAN, unlike the real metal; the moments lower that metal by about 8 meV per Sr atom), Fe's fitted energy, black P (measured enthalpies usually start from red P or else from white P, which lies higher) and O₂'s fitted energy.", "Our list of phases has no other structure of this formula, so none was compared.", "Its gap is called direct or indirect in the zone of the magnetic cell, which is twice as large as the crystal's primitive cell and folds its bands.", "In our tests on oxides, the gap in r²SCAN with a U missed measured ones by 0.5 eV on average, and was about as often too wide as too narrow.", "r²SCAN+U can choose the wrong magnetic order, or give one to a crystal that really has none."], "caution": "Some of these results are doubtful; see the notes after them.", "structure": {"cell": {"a": 10.484, "b": 13.47, "c": 6.542}, "sites": [["Sr", "4e", 0, 0.25, 0.4002], ["Fe", "4a", 0, 0, 0], ["Fe", "8g", 0.25, 0.6321, 0.25], ["P", "4e", 0, 0.25, 0.9052], ["P", "8g", 0.25, 0.0733, 0.25], ["O", "8h", 0, 0.1574, 0.0417], ["O", "8i", 0.1164, 0.25, 0.76], ["O", "16j", 0.1386, 0.0012, 0.796], ["O", "16j", 0.2103, 0.1363, 0.4329]], "relaxed_in": "r²SCAN+U (U = 2.5 eV on Fe)", "before_relaxation": {"source": "a measured one from the Crystallography Open Database", "space_group": "Imma", "cell": {"a": 10.452, "b": 13.429, "c": 6.528}, "sites": [["Sr", "4e", 0, 0.25, 0.3993], ["Fe", "4a", 0, 0, 0], ["Fe", "8g", 0.25, 0.6324, 0.25], ["P", "4e", 0, 0.25, 0.9046], ["P", "8g", 0.25, 0.0736, 0.25], ["O", "8h", 0, 0.1567, 0.0404], ["O", "8i", 0.1167, 0.25, 0.7598], ["O", "16j", 0.1386, 0.0012, 0.7967], ["O", "16j", 0.2101, 0.1366, 0.4321]]}}, "values": {"formation_energy_eV_per_atom": -2.447, "energy_above_hull_meV_per_atom": 0, "band_gap_eV": 0.9, "gap_is_direct": true, "least_direct_gap_eV": 0.9, "density_g_per_cm3": 3.88, "volume_Å3_per_atom": 12.16, "magnetic_order": "antiferromagnetic", "kind_of_order_is_decided_in_this_method": true, "net_moment_μB_per_formula_unit": 0.0, "dimensions_of_bonding": 3, "is_polar": false, "nearest_neighbours_Å": {"P–O": 1.52, "Fe–O": 1.97, "Sr–O": 2.65}, "neighbours": {"Sr": "8 O (2 at 2.65, 2 at 2.66 and 4 at 2.69 Å)", "Fe1": "6 O (4 at 1.97 and 2 at 2.14 Å) [FeO₆ octahedron, angles 85 to 95°]", "Fe2": "6 O (4 at 2.12 and 2 at 2.14 Å) [FeO₆ octahedron, angles 69 to 105°]", "P1 and P2": "4 O at 1.52 to 1.57 Å", "O1 and O4": "1 P at 1.52 to 1.53 Å, 1 Fe at 2.12 to 2.14 Å (P–O–Fe 135 to 137°) and 1 Sr at 2.66 to 2.69 Å", "O2": "1 P at 1.55 Å, 2 Fe at 2.12 Å and 1 Sr at 2.65 Å", "O3": "1 P at 1.57 Å and 2 Fe at 1.97 and 2.14 Å"}, "shortest_distances_of_other_pairs_Å": {"Fe–Fe": 3.18, "Sr–Fe": 3.82}, "lowest_mixture_of_other_formulas": [{"formula": "SrFeP2O7", "space_group": "P2_1/c", "share_of_atoms": 0.579, "formation_energy_eV_per_atom": -2.691, "structure_is_from": "the Materials Project"}, {"formula": "Fe3(PO4)2", "space_group": "P2_1/c", "share_of_atoms": 0.171, "formation_energy_eV_per_atom": -2.156, "structure_is_from": "the Materials Project"}, {"formula": "Fe7(PO4)6", "space_group": "P-1", "share_of_atoms": 0.162, "formation_energy_eV_per_atom": -2.199, "structure_is_from": "the Materials Project"}, {"formula": "Fe2O3", "space_group": "R-3c", "share_of_atoms": 0.088, "formation_energy_eV_per_atom": -1.703, "structure_is_from": "the Materials Project"}], "energy_above_that_mixture_meV_per_atom": -14}, "measured": ["Measured at an unlisted temperature: a = 10.452 Å, b = 13.429 Å and c = 6.528 Å (Korzenski et al., Journal of Solid State Chemistry 147, 390, 1999; COD 1521446). The relaxed volume is 0.8% larger. In the measured cell, the relaxed fractional coordinates put every atom within 0.02 Å of its measured place.", "Measured: volume 12.06 Å³/atom (diffraction)."], "notes_on_the_results": {"notes": ["Through its 8 O, Sr shares edges with 4 Fe and 2 P, and corners with 2 Fe and 4 P. Through its 6 O, Fe1 shares corners with 2 Sr, 4 Fe (Fe–O–Fe 120°) and 6 P. Through its 6 O, Fe2 shares edges with 2 Sr, 1 Fe and 1 P, and corners with 2 Fe (Fe–O–Fe 120°) and 4 P. Through its 4 O, P1 shares edges with 2 Sr, and corners with 6 Fe. Through its 4 O, P2 shares an edge with 1 Fe, and corners with 2 Sr and 4 Fe.", "The relaxed crystal is itself among the listed phases, one from the Materials Project, and the Materials Project or the COD lists a sample in its space group.", "Occupations of the d shells' natural orbitals, out of 1 for each spin, with U = 2.5 eV on Fe: Fe1, majority 1.00 × 2, 0.99 × 3 and minority 0.25, 0.20, 0.11, 0.09, 0.06; Fe2, majority 1.00 × 3, 0.99 × 2 and minority 0.99, 0.11, 0.08, 0.03 × 2.", "The electrons with a U may settle in several states, and this is the lowest that a search found in this cell."]}, "run_times": {"relaxation_and_ground_state": ["The learned potential PET-OMat, first guess at the structure, which DFT may not use (38 atoms): 9 s on 4 vCPUs (AMD EPYC).", "r²SCAN+U single point, 27 runs (spin-polarised): from 13 s (38 atoms, 24 k-points) to 67 s (76 atoms, 48 k-points) on 16 vCPUs, summing to 13 min.", "r²SCAN+U single point (38 atoms, 45 k-points, light settings): 17 s on 4 vCPUs (AMD EPYC).", "r²SCAN+U search for the lowest filling of the orbitals, 2 runs (spin-polarised, light settings): 90 s (76 atoms, 4 k-points) and 3.8 min (38 atoms, 16 k-points) on 4 vCPUs (AMD EPYC).", "r²SCAN+U relaxation, 3 runs (spin-polarised, 5 steps): from 28 s (38 atoms, 45 k-points) to 87 s (76 atoms, 24 k-points) on 16 vCPUs (AMD EPYC), summing to 2.5 min.", "r²SCAN+U single point with band energies, 2 runs (76 atoms, 48 k-points, spin-polarised): 1.7 min (bands at 52 k-points) and 2.0 min (bands at 34 k-points) on 16 vCPUs (AMD EPYC).", "Together these used 5.4 vCPU-hours."]}}